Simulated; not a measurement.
{"property": "capture of carriers at a defect's level", "host": "zinc-blende GaAs", "formula": "GaAs", "space_group": "F-43m", "defect": "Ta on a site of Ga", "symbol": "Ta_Ga", "level": "(+2/+1)", "series": ["Capture at the levels of Ta_Ga in zinc-blende GaAs", "Capture at the (+2/+1) level of Ta_Ga in zinc-blende GaAs, alone and with a neighbouring defect", "Capture at the (+2/+1) level of defects on a site of Ga in zinc-blende GaAs", "Capture at the (+2/+1) level of Ta on a cation's site, in several hosts"], "method": "Every value is calculated by DFT, and not measured, in our plane-wave PAW DFT code. Each is under its method's name: the screened hybrid HSE06; DD-r²SCAN, which is r²SCAN with a share of 1/ε∞ = 0.086 of unscreened exact exchange; the middle-range hybrid HISS; or plain r²SCAN, whose gap is too narrow. The cell has 216 sites, on r²SCAN's lattice, with one mean-value k-point and smooth cutoffs centred on 300 eV (HSE06 and HISS) and 360 eV (DD-r²SCAN and r²SCAN). The defect's runs and the band edges take large frozen cores for As. Each charge's start came from a search of many sites, shapes and spins in r²SCAN and HSE06. HSE06 relaxed those starts. To find two states that a downhill path joins, one charge's structure is then given the other charge and relaxed. Each method relaxed both states at those spins, and followed each along the line through the minima, with closed shells kept unpolarised. Lower electronic states were searched for at both minima's structures, and not at the other points. The points take a looser SCF tolerance than the default, which moved a test's energy by under 0.2 meV. Where the carrier leaves its orbital on the defect, the difference of the two curves is extended as a straight line. Levels have Kumagai and Oba's correction (Phys. Rev. B 89, 195205), and count from that method's own band edges. The ions beyond the cell are added, as a second vibration that a point charge displaces, to the relaxation energies, Huang–Rhys factors, light, barriers and cross-sections. Cross-sections follow Alkauskas, Yan and Van de Walle (Phys. Rev. B 90, 075202), on each method's anharmonic curves. All take HSE06's electron–phonon coupling with the bands within 26 meV of the edge, uncorrected for the cell's charge, and a point charge's Sommerfeld factor at HSE06's harmonic mean mass. That analysis is by our own code. There is no spin–orbit coupling, dispersion term, vibrational entropy or narrowing of the gap by vibrations.", "lab_check": {"result": "This kind missed most of the marks that were set before it was compared with measurements. Only its levels passed. The figures are HSE06's, mostly for Si, Ge and GaN, and no gate oxide or silicon nitride was checked.", "levels": "Passed in HSE06 and DD-r²SCAN, and missed in the other two. 55 of 57 were found, and missed by 0.13 eV on average (10% of the gap), and by up to 0.67. DD-r²SCAN's missed by 0.13, HISS's by 0.18 and r²SCAN's by 0.28. Differences within a host missed by 0.14 eV, which is 90% of their mean size, though those over 0.2 eV had the right sign in 93% of pairs. The only three in oxides (Ga₂O₃ and ZnO) were all about 0.4 eV too shallow (34 to 71% of their depth). HSE06's gaps of GaN and AlN are 8% too narrow, and the other hybrids' 5 to 16% too wide. Oxides' gaps may be further off.", "relaxation_energies": "Missed. 20 were too large by 0.17 eV on average (53% of the measured mean), as an offset and not a factor, and the other hybrids' were larger still. In GaN about 0.07 eV of that comes from how the measured ones are defined. Changes within a host were good to 28%, and those over 0.1 eV had the right sign in 96% of pairs. Ten phonon energies were 37% too low, largely as they leave out the ions beyond the cell.", "light": "Missed. All 16 energies were too low, by 0.45 eV on average (17%; DD-r²SCAN's missed by 12% and HISS's by 11%) and by up to 1.3 in ZnO, though changes over 0.2 eV within a host all had the right sign. Ten widths in GaN were within 11% on average, but their order was unreliable.", "cross_sections": "Missed badly. 30 of 44 got a value. The 16 that release under three times their relaxation energy were off by a median factor of 10, and by up to 10⁵. The other 14 were off by a median factor of about 6,000, and by up to 10¹⁰ or more, nearly all too low, as were all 7 at attractive centres.", "barriers": "Missed. The cross-sections' own had a value for only 11, which missed by 0.02 eV on average, or as much as their size. Of the 16 classical barriers on the curves, 8 were under 0.1 eV, and the rest were 0.12 to 2.3 eV. So a high barrier or a small cross-section here doesn't show that the real capture is slow."}, "known_error": "A random sample, of 69 levels of 25 defects, was repeated in HSE06 in a cell about twice as large, at one k-point. In gaps over 2 eV the levels moved by 0.3% of the gap on average, the relaxation energies by 1.5% of their mean and the barriers by 5% of theirs. In narrower gaps those were 1.3%, 7% and 27%, the last mostly in a few cases. Cross-sections typically moved under twofold, but at worst by over 10⁵ (in Ge). By the later, fuller set of those repeats, about one in nine distances between the minima, and one in seven Huang–Rhys factors, moved by 10% or more. Searching 26 crossings in all coordinates changed their barriers by about 20% of their mean, and lowered 5 by over 0.1 eV. In a small cell, VASP's HSE06 repeated 172 sums of the two relaxation energies to 0.3% of their mean in the wider gaps, and to 0.5% in the narrower. In one more it ended in another electronic state, and was 55% higher. A barrier that rests on an extended curve is rough. Searching 47 defects again, with three times the random moves, found a state that was over 0.1 eV lower at 5 of their 154 stable charges (3%), all in oxides.", "definitions": "Q is the mass-weighted distance along the straight line from the higher charge's minimum (x = 0) to the lower's (x = 1). A charge's relaxation energy is its energy at the other's structure above its own minimum. Its phonon energy is from the cell's curvature along Q about that minimum, and its Huang–Rhys factor counts the phonons in its relaxation. A barrier on the curves is the least classical energy at which the two states meet, with the carrier at its band's edge. Tunnelling or a crossing off the line can make a real activation energy far lower, and a repulsive centre's field adds to it. Marcus's is (released − λ)²/4λ, for the mean relaxation energy λ, where the two are within twofold. A capture is inverted if it releases more than the final charge's relaxation energy. Light's energies are vertical ones, between the level and that band's edge. They're given where they lie in the gap and both charges keep the carrier on the defect, and don't show that it glows. A width is at half height, for a Gaussian. It takes one vibration along the line for all those in the cell, and so is narrower than they would give wherever soft and stiff ones both take part. A cross-section is for direct capture by many phonons alone, into one final structure, and is the coefficient over √(3kT/m), with the density-of-states mass. It leaves out capture through excited or hydrogen-like states, other vibrations, Auger capture and light, so a real one can be far larger. The carrier is taken to be in its band, though many oxides trap holes by themselves. A host's atom between the sites, with an empty site beside it, has sometimes just swung aside by about 1 Å, with its bonds whole. A small v is a vacancy.", "notes_with_values_in_HSE06_unless_they_name_another_method": ["Some of these results are doubtful; see the notes after them."], "band_gap_eV": {"HSE06": 1.35, "DD-r²SCAN": 1.35, "HISS": 1.72, "r²SCAN": 0.96}, "level_above_valence_band_eV": {"HSE06": 0.15, "DD-r²SCAN": 0.16, "HISS": 0.13, "r²SCAN": 0.05}, "distance_between_the_minima_u½Å": {"HSE06": 1.37, "DD-r²SCAN": 1.34, "HISS": 1.44, "r²SCAN": 1.33}, "longest_move_of_an_atom_Å": {"HSE06": 0.04, "DD-r²SCAN": 0.04, "HISS": 0.05, "r²SCAN": 0.04}, "part_of_each_relaxation_energy_from_ions_beyond_the_cell_eV": 0.01, "states": [{"charge": 2, "net_spin_μB": 0, "structure_in_HSE06": "One Ta lies on a 4-fold site of Ga, with 4 As at 2.47 to 2.48 Å.", "relaxation_energy_eV": {"HSE06": 0.12, "DD-r²SCAN": 0.11, "HISS": 0.14, "r²SCAN": 0.1}, "phonon_energy_meV": {"HSE06": 21, "DD-r²SCAN": 21, "HISS": 22, "r²SCAN": 20}, "Huang_Rhys_factor": {"HSE06": 5.2, "DD-r²SCAN": 5.0, "HISS": 6.0, "r²SCAN": 4.7}}, {"charge": 1, "net_spin_μB": 1, "structure_in_HSE06": "One Ta lies on a 4-fold site of Ga, with 4 As at 2.50 to 2.51 Å.", "relaxation_energy_eV": {"HSE06": 0.12, "DD-r²SCAN": 0.11, "HISS": 0.14, "r²SCAN": 0.1}, "phonon_energy_meV": {"HSE06": 22, "DD-r²SCAN": 22, "HISS": 23, "r²SCAN": 20}, "Huang_Rhys_factor": {"HSE06": 5.2, "DD-r²SCAN": 4.9, "HISS": 5.9, "r²SCAN": 4.6}}], "electron_capture": {"reaction": "Ta_Ga(+2) + e⁻ → Ta_Ga(+1)", "centre": "attractive", "energy_released_eV": {"HSE06": 1.2, "DD-r²SCAN": 1.19, "HISS": 1.58, "r²SCAN": 0.91}, "barrier_rests_on_an_extended_curve_in": "HSE06, DD-r²SCAN, HISS and r²SCAN", "barrier_on_the_curves_eV": {"HSE06": 2.33, "DD-r²SCAN": 2.37, "HISS": "over 2.5", "r²SCAN": 1.64}, "Marcus's_barrier_eV": {"HSE06": "over 2.5", "DD-r²SCAN": "over 2.5", "HISS": "over 2.5", "r²SCAN": 1.66}, "emitted_light_eV": {"HSE06": 1.09, "DD-r²SCAN": 1.08, "HISS": 1.44, "r²SCAN": 0.81}, "its_width_at_0_K_eV": {"HSE06": 0.12, "DD-r²SCAN": 0.12, "HISS": 0.14, "r²SCAN": 0.11}, "absorbed_light_that_frees_the_carrier_eV": {"HSE06": 1.32, "DD-r²SCAN": 1.3}, "doubts_on_the_cross_section": "In HSE06 the capture releases over three times its relaxation energy, where one vibration gives far too little, and other routes usually take over. The coupling along the line is very weak, as it is where symmetry forbids it, so other vibrations, or a band just past the edge, may carry the capture. An attractive centre often captures much faster through its hydrogen-like states.", "direct_multiphonon_cross_section_at_300_K_cm²": {"HSE06": "under 1e-24", "DD-r²SCAN": "under 1e-24", "HISS": "under 1e-24", "r²SCAN": "under 1e-24"}, "in_HSE06": {"coupling_eV_per_u½Å": 0.0001, "coupling_taken_at": "Ta_Ga(+1)", "Sommerfeld_factor_at_300_K": 5.9}}, "hole_capture": {"reaction": "Ta_Ga(+1) + h⁺ → Ta_Ga(+2)", "centre": "repulsive", "energy_released_eV": {"HSE06": 0.15, "DD-r²SCAN": 0.16, "HISS": 0.13, "r²SCAN": 0.05}, "barrier_on_the_curves_eV": {"HSE06": 0.0, "DD-r²SCAN": 0.01, "HISS": 0.0, "r²SCAN": 0.01}, "Marcus's_barrier_eV": {"HSE06": 0.0, "DD-r²SCAN": 0.0, "HISS": 0.0, "r²SCAN": 0.01}, "absorbed_light_that_frees_the_carrier_eV": {"HSE06": 0.26, "DD-r²SCAN": 0.27, "HISS": 0.27, "r²SCAN": 0.15}, "doubts_on_the_cross_section": "The coupling along the line is very weak, as it is where symmetry forbids it, so other vibrations, or a band just past the edge, may carry the capture. The coupling is that of one of several orbitals of nearly the same energy, so the carrier's own may differ.", "direct_multiphonon_cross_section_at_300_K_cm²": {"HSE06": 7.6e-19, "DD-r²SCAN": 7.3e-19, "HISS": 6.4e-19, "r²SCAN": 3.1e-19}, "its_range_among_the_hybrids_in_decades": 0.1, "in_HSE06": {"coupling_eV_per_u½Å": 0.0004, "coupling_taken_at": "Ta_Ga(+2)", "Sommerfeld_factor_at_300_K": 0.13, "coefficient_at_300_K_cm³_per_s": 1.2e-11, "cross_section_cm²": {"150 K": 5.6e-19, "450 K": 7.8e-19}, "its_activation_energy_near_300_K_eV": 0.0}}, "agreement_between_methods": {"the_level_lies": {"in the gap's lower half": "HSE06, DD-r²SCAN, HISS and r²SCAN"}, "the_lower_barrier_on_the_curves_is": {"the hole's": "HSE06, DD-r²SCAN, HISS and r²SCAN"}, "the_electron's_capture_is": {"inverted": "HSE06, DD-r²SCAN, HISS and r²SCAN"}, "the_hole's_capture_is": {"inverted": "HSE06 and DD-r²SCAN", "not inverted": "HISS and r²SCAN"}, "range_of_λ_among_the_hybrids_as_percent_of_its_mean": 22}, "atoms_in_HSE06": {"orbital_that_takes_the_carrier": "By Löwdin's projections at x = 0.5 and one k-point, which can make like atoms differ, it has 66% on Ta1 (mostly d), and 3% on the half of the atoms that is furthest from the defect.", "bonds_and_near_distances_that_change_most_Å_from_+2_to_+1": ["Ga7–As1 2.532 → 2.483", "Ga8–As1 2.532 → 2.483", "Ga1–As2 2.528 → 2.482", "As4–Ga2 2.528 → 2.483", "Ga4–As3 2.525 → 2.480", "Ga5–As3 2.525 → 2.481"], "columns": "atom | place at x = 0, in Å from the defect's middle | move to x = 1, in Å | moments at x = 0 and 1, in μB | Bader charges likewise", "nearest_atoms": ["Ta1 | 0.00 0.00 0.00 | 0.00 0.00 0.00 | 0.00 0.75 | 1.57 1.47", "As1 | -1.43 1.43 -1.43 | -0.04 0.01 -0.01 | 0.00 0.02 | -0.93 -0.94", "As2 | 1.42 1.45 1.42 | 0.04 0.00 0.01 | 0.00 0.02 | -0.93 -0.94", "As3 | -1.45 -1.42 1.42 | -0.03 0.00 0.00 | 0.00 0.02 | -0.93 -0.94", "As4 | 1.42 -1.42 -1.45 | 0.03 -0.01 0.00 | 0.00 0.02 | -0.93 -0.94", "Ga1 | 2.87 -0.04 2.87 | 0.00 0.03 -0.01 | 0.00 0.01 | 0.81 0.81", "Ga2 | 2.87 -2.87 0.04 | 0.00 0.01 -0.03 | 0.00 0.01 | 0.81 0.81", "Ga3 | 0.04 -2.87 2.87 | -0.02 0.02 -0.02 | 0.00 0.00 | 0.81 0.81", "Ga4 | -2.89 0.06 2.87 | 0.01 -0.03 -0.01 | 0.00 0.01 | 0.81 0.81", "Ga5 | -2.89 -2.87 -0.06 | 0.01 0.01 0.03 | 0.00 0.01 | 0.81 0.81", "Ga6 | 0.04 2.89 -2.89 | -0.02 -0.02 0.02 | 0.00 0.00 | 0.81 0.81", "Ga7 | -2.89 -0.04 -2.89 | 0.01 0.03 0.01 | 0.00 0.01 | 0.81 0.81", "Ga8 | -2.89 2.89 0.04 | 0.01 -0.01 -0.03 | 0.00 0.01 | 0.81 0.81"]}, "curves_in_HSE06": {"columns": "x | Q in u½Å | the cell's energy in eV above its own minimum, of Ta_Ga(+2) | of Ta_Ga(+1). Brackets mark a point that the curve leaves out, as one charge's electrons are changing their state there or before it, and a dash one that wasn't obtained.", "points": ["-5.37 | -7.38 | 2.591 | –", "-3.89 | -5.34 | 1.391 | –", "-2.51 | -3.44 | 0.591 | –", "-1.19 | -1.63 | 0.136 | (0.437)", "0.00 | 0.00 | 0.000 | 0.102", "0.25 | 0.34 | 0.006 | 0.058", "0.50 | 0.69 | 0.025 | 0.026", "0.75 | 1.03 | 0.056 | 0.006", "1.00 | 1.37 | 0.101 | 0.000", "2.16 | 2.97 | 0.482 | 0.146", "3.34 | 4.59 | 1.182 | 0.613", "4.49 | 6.17 | 2.200 | 1.415", "5.67 | 7.78 | 3.601 | 2.617"]}, "host_crystal": {"primitive_cell_Å": ["2.8340 -2.8341 0.0000", "-2.8340 0.0000 -2.8340", "2.8340 2.8341 0.0000"], "supercell_matrix": [[3, 6, 3], [3, 0, 3], [3, 0, -3]], "nearest_image_Å": 17, "means_over_directions_in_r²SCAN": {"optical_permittivity": 11.67, "static_permittivity": 13.6, "mean_longitudinal_optical_phonon_meV": 36}, "masses_of_one_band_and_valley_in_HSE06": {"electron": {"density_of_states": 0.061, "harmonic_mean": 0.061}, "hole": {"density_of_states": 0.58, "harmonic_mean": 0.13}}}, "notes_on_the_results": {"notes_with_values_in_HSE06_unless_they_name_another_method": ["In this host bonds that should be equal can come out slightly unequal. "]}, "run_times": ["HSE06 relaxation and search for lower electronic states in our DFT code, 3 runs (216 atoms): 28 to 80 s each on one H100.", "HSE06 in our DFT code: both charges' relaxations, the points of both curves, and the searches for lower electronic states (216 atoms): 344 s on one H100.", "HSE06 relaxation of the perfect supercell, and band edges in the primitive cell, in our DFT code (216 atoms): 13 s on one H200.", "HSE06 electron–phonon couplings with the band edges in our DFT code (216 atoms): 206 s on one H100.", "DD-r²SCAN in our DFT code: both charges' relaxations, the points of both curves, and the searches for lower electronic states (216 atoms): 477 s on one H100.", "DD-r²SCAN relaxation of the perfect supercell, and band edges in the primitive cell, in our DFT code (216 atoms): 17 s on one H100.", "HISS in our DFT code: both charges' relaxations, the points of both curves, and the searches for lower electronic states (216 atoms): 474 s on one H100.", "HISS relaxation of the perfect supercell, and band edges in the primitive cell, in our DFT code (216 atoms): 24 s on one H100.", "r²SCAN in our DFT code: both charges' relaxations, the points of both curves, and the searches for lower electronic states (216 atoms): 3,900 s on 32 vCPUs (AMD EPYC 9755).", "r²SCAN relaxation of the perfect supercell, and band edges in the primitive cell, in our DFT code (216 atoms): 34 s on 32 vCPUs (AMD EPYC)."]}